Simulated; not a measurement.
{"formula": "InAlP2S8", "space_group": "P222", "property": "band gap under pressure", "method": {"name": "r²SCAN+rVV10, from cells of slightly less and more volume with the shape and atoms relaxed, at 0 K", "program": "dft", "known_error": "In our tests of r²SCAN on nine mostly stiff crystals without moments, the gap's dE/d ln V was on average 1.0 eV from the measured one and its dE/dP 7 meV per GPa, though a soft crystal's error per GPa can be many times that."}, "notes": ["Its molecules, chains or layers are only weakly bound to one another, so the modulus, and any slope per GPa, is rough.", "The remaining notes are on the crystal's structure and ground state.", "The gap in r²SCAN+rVV10 is typically 20 to 30% too narrow, by our tests."], "caution": "Some of these results are doubtful; see the notes after them.", "structure": {"cell": {"a": 5.658, "b": 6.095, "c": 9.413}, "sites": [["In", "1a", 0, 0, 0], ["Al", "1g", 0, 0.5, 0.5], ["P", "1c", 0, 0.5, 0], ["P", "1h", 0.5, 0.5, 0.5], ["S", "4u", 0.2125, 0.2977, 0.122], ["S", "4u", 0.276, 0.3012, 0.6146]], "relaxed_in": "r²SCAN+rVV10", "starting_structure": "a calculated one, made by putting other elements into a structure from the Materials Project or the Crystallography Open Database and relaxing it with the learned potential PET-OMat"}, "values": {"gap_slope_with_pressure_meV_per_GPa": 45.9, "gap_slope_with_log_volume_eV": -0.44, "least_direct_gap_slope_with_log_volume_eV": -0.51, "hydrostatic_bulk_modulus_GPa": 9.7}, "ground_state": {"method": "r²SCAN+rVV10", "program": "dft", "energy_above_hull_meV_per_atom": 67, "band_gap_eV": 2.82, "magnetic_order": "none"}, "notes_on_the_results": {"notes": ["With 2% less and more volume (steps of 0.02 in ln V), and the shape and atoms relaxed, the pressure changes by +0.21 and −0.18 GPa, which is a bulk modulus of 9.7 GPa. Each 1% of volume changes a by 0.05%, b by 0.08% and c by 0.87%.", "The r²SCAN+rVV10 gap changes by +9 meV when squeezed and by −8 meV when stretched, so dE/d ln V is −0.44 eV and dE/dP is 45.9 meV per GPa.", "The least direct gap changes by +12 meV when squeezed and by −8 meV when stretched, so its dE/d ln V is −0.51 eV and its dE/dP is 53.0 meV per GPa.", "In this method a strain lowers the structure's energy, so it is mechanically unstable, and these results are for it with its symmetry kept.", "A slope of under 1 eV in the volume is within the method's error, so even its sign is unsure."]}, "run_times": {"this_property": ["r²SCAN+rVV10 relaxation in a fixed cell, 6 runs (12 atoms, 120 k-points): from 13 s to 19 s (both of those: 3 steps) on 16 vCPUs (AMD EPYC), summing to 1.7 min.", "r²SCAN+rVV10 single point with band energies, 3 runs (12 atoms, 36 k-points): from 9 s (bands at 48 k-points) to 11 s (bands at 74 k-points) on 16 vCPUs (AMD EPYC), summing to 31 s.", "Together these used 35 vCPU-minutes."]}}